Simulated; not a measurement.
{"material": "amorphous Al₆₉Hf₃₁ oxynitride with 20% N", "nominal_atomic_percent": {"Al": 27.55, "Hf": 12.38, "N": 12.01, "O": 48.06}, "how_its_cells_were_made": "The learned potential PET-MAD-S 1.6 cooled 6 melts of about 100 atoms (starting temperature 4000 to 4400 K) at 89 to 97 K/ps, with its pressure corrected to DFT's, to 45% of their starting temperature, and then to 300 K in a few ps. VASP, in r²SCAN+rVV10 without spin, then relaxed each glass's atoms and volume at 0 K. Springs kept the hot anions from pairing. So fast a quench leaves more disorder than a real glass has, and the composition may really crystallise or unmix.", "cells": 6, "density": {"method": "The volume that VASP's r²SCAN+rVV10 gave after the learned potential's quench.", "known_error": "It was 4% from the measured density (root mean square) in 45 oxide glasses and dense films.", "g_per_cm3": 5.66}, "thermal_conductivity": {"method": "Calculated by the harmonic theory of Allen and Feldman, in r²SCAN+rVV10 without spin, by our plane-wave PAW DFT code. That relaxed each cell's atoms again at its volume, to 0.003 eV/Å, and found its force constants by perturbation theory, at 500 eV and Γ. They were interpolated to 4×4×4 wavevectors, with the long-ranged forces of the Born charges. A mode's diffusivity sums its couplings to the others by the heat flux, and we gave that sum's delta function a Gaussian's standard deviation of 1.4 to 1.5 meV, which is four spacings of the lower half of the modes. The modes have Bose–Einstein statistics, and the structure is frozen at every temperature. Anharmonicity, the long free paths of sound waves, any electrons' heat and a film's interfaces are left out.", "known_error": "It usually reads low, and it failed its check on films. For about 55 bulk oxide glasses at room temperature, it gave a median 0.8 of the measured value, and 0.65 to 1.1 for eight in ten. About a quarter of those were measured as diffusivities, which we multiplied by our own heat capacities. For 19 oxide and nitride films the median was 0.8 too, but that range was 0.5 to 1.6, and it predicted the changes between one laboratory's films no better than assuming none. In–Zn and In–Ga–Zn oxides read 0.45 to 0.75, and no oxide of Hf or Zr could be checked. Other temperatures are nearly unchecked, and the cold values can be much lower still, as Si₃N₄'s was at 100 K.", "numerical_tests": "In tests on three to fourteen oxide cells each, other k-points, a higher cutoff or HSE06 moved the value at 300 K by under 2%. Twice the atoms moved Al₂O₃'s by 2%, and SiO₂'s by −1 ± 8%. VASP's force constants, with our own sum, agreed within 3% in two cells.", "at_300_k_w_per_m_k": 0.981, "its_standard_error_over_the_cells": 0.02, "by_cell_at_300_k_w_per_m_k": {"1": 1.03, "2": 0.922, "3": 1.05, "4": 0.95, "5": 0.945, "6": 0.993}, "thermal_diffusivity_at_300_k_mm2_per_s": 0.397, "by_temperature_w_per_m_k": {"100 K": 0.379, "150 K": 0.586, "200 K": 0.755, "250 K": 0.885, "300 K": 0.981, "400 K": 1.11, "500 K": 1.18, "600 K": 1.22}}, "minimum_thermal_conductivity": {"method": "Cahill and Pohl's formula, for comparison, with the speeds of sound from Voigt's averages of VASP's r²SCAN+rVV10 elastic constants. For those a learned potential proposed how the ions follow a strain.", "known_error": "For about 75 oxides and nitrides, the value at 300 K was a median 1.0 times the measured one, and 0.7 to 1.6 for eight in ten. Such cells' Young's moduli average about a fifth under the measured ones, so the speeds are probably a tenth low.", "longitudinal_and_transverse_speeds_km_per_s": [6.05, 3.3], "at_300_k_w_per_m_k": 1.2, "at_high_temperature_w_per_m_k": 1.4}, "thermodynamics": {"method": "Our harmonic sums over the same r²SCAN+rVV10 modes of our DFT code, at constant volume.", "known_error": "They weren't checked against measurements. They leave out anharmonicity, expansion, the glass transition and the configurational entropy.", "heat_capacity_j_per_g_k": {"100 K": 0.145, "150 K": 0.238, "200 K": 0.32, "250 K": 0.386, "300 K": 0.437, "400 K": 0.506, "500 K": 0.547, "600 K": 0.573}, "vibrational_entropy_at_300_k_j_per_k_and_mole_of_atoms": 15.5, "zero_point_energy_mev_per_atom": 83.3}, "vibrations": {"method": "Our sums over the same harmonic r²SCAN+rVV10 modes and Allen–Feldman diffusivities of our DFT code, with the cells pooled. A participation ratio is 1 where all atoms share a mode's energy equally.", "known_error": "They weren't checked against measurements. In four cells of various glasses, VASP's wavenumbers agreed within about 5 cm⁻¹ (root mean square). So small a cell describes the lowest band poorly, and overstates a localised mode's participation ratio.", "columns": ["per cent of the modes", "their mean diffusivity in mm²/s", "per cent of the conductivity at 300 K", "their mean participation ratio at Γ", "per cent of the infrared intensity at Γ, by the Born charges of every cell"], "by_wavenumber_per_cm": {"0 to 100": [5.4, 0.644, 12.8, 0.14, 0.7], "100 to 200": [12.9, 0.397, 18.1, 0.26, 3.3], "200 to 300": [13.6, 0.425, 18.9, 0.42, 6.5], "300 to 400": [13.7, 0.425, 17.2, 0.43, 11.0], "400 to 500": [13.5, 0.385, 13.3, 0.4, 18.0], "500 to 600": [12.2, 0.334, 8.8, 0.36, 20.0], "600 to 700": [10.8, 0.29, 5.5, 0.32, 17.9], "700 to 800": [9.1, 0.261, 3.3, 0.26, 12.1], "800 to 900": [6.4, 0.242, 1.7, 0.17, 7.5], "900 to 1000": [2.3, 0.152, 0.3, 0.07, 2.6], "1000 to 1100": [0.2, 0.052, 0.0, 0.02, 0.4]}}, "dielectric_response": {"method": "Perturbation theory in r²SCAN+rVV10 by our DFT code, on a shifted 2×2×2 mesh, with the ions' part from the harmonic modes at Γ. One soft mode can dominate that part in a cell, so these are medians over every cell.", "known_error": "These weren't themselves checked against measurements. In 356 oxide cells both constants were a median 2% above those of a method in VASP, whose static constant erred by about 25% against measured oxides. That one was 1.6 to 1.8 times too high for five of nine films with much La or Zr, and only 0.4 to 0.6 of the four highest measured constants, those of Nb₂O₅, SrTa₂O₆, LaLuO₃ and a bismuth borate.", "electronic_dielectric_constant": 3.79, "static_dielectric_constant": 13.5, "mean_born_charges_e": {"Al": 2.83, "Hf": 4.52, "N": -2.53, "O": -2.15}}, "run_times": ["r²SCAN+rVV10 relaxation, perturbation theory with a field and Allen–Feldman sums in our DFT code, 6 runs (98 to 103 atoms): 343 to 546 s each on 16 vCPUs (AMD EPYC)."]}